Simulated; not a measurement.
{"formula": "K2LiSbI6", "space_group": "R3", "property": "Bader charges", "method": {"name": "r²SCAN+rVV10, with Bader's analysis of the density", "program": "our DFT code", "known_error": "In our tests on over 100 crystals, our DFT code's and VASP's mean charges of an element differed by 0.01 e in the median, and by about 0.3 e at most, in perchlorates, where our DFT code's match a calculation with all the electrons."}, "notes": ["A Bader charge is not an oxidation state: in a salt it's usually smaller, and in an alloy it also counts how the atoms share the space.", "Our own script averages the atoms' charges, and gives any maximum of the density on a bond between two like atoms of a non-metal or metalloid to those atoms.", "The values leave out spin–orbit coupling.", "The remaining notes are on the crystal's structure and ground state.", "The gap of a halide in r²SCAN+rVV10 is typically 25 to 35% too narrow, by our tests.", "With spin–orbit coupling a gap in r²SCAN+rVV10 is usually too narrow, so it needn't be nearer the real one than the gap without."], "caution": "The crystal's structure or ground state is in some doubt; see the notes after the results.", "values": {"mean_charges_e": {"K": 0.85, "Li": 0.91, "Sb": 1.09, "I": -0.62}, "mean_basin_volumes_Å3": {"K": 24.2, "Li": 4.3, "Sb": 22.9, "I": 53.0}}, "structure": {"cell": {"a": 8.283, "c": 19.975}, "sites": [["K", "3a", 0, 0, 0], ["K", "3a", 0, 0, 0.4915], ["Li", "3a", 0, 0, 0.2664], ["Sb", "3a", 0, 0, 0.7728], ["I", "9b", 0.0048, 0.5937, 0.5277], ["I", "9b", 0.0794, 0.3312, 0.3565]], "relaxed_in": "r²SCAN+rVV10", "starting_structure": "a calculated one from the Alexandria database"}, "ground_state": {"method": "r²SCAN+rVV10", "program": "our DFT code", "energy_above_hull_meV_per_atom": 41, "magnetic_order": "none"}, "notes_on_the_results": {"notes": ["The remaining notes are on the crystal's structure and ground state.", "The crystal's relaxation moved far from the starting structure."]}, "run_times": {"this_property": ["Our DFT code, r²SCAN+rVV10 single point with Bader charges (10 atoms, 98 k-points): 59 s on 4 vCPUs (Intel Xeon)."]}}